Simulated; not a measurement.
{"formula": "Ni5RuAl6", "space_group": "Cmmm", "property": "Bader charges", "method": {"name": "r²SCAN, with Bader's analysis of the density", "program": "our DFT code", "known_error": "In our tests on over 100 crystals, our DFT code's and VASP's mean charges of an element differed by 0.01 e in the median, and by about 0.3 e at most, in perchlorates, where our DFT code's match a calculation with all the electrons."}, "notes": ["Sites are numbered by element in the order of the structure's list, and are given only where an element's atoms differ by 0.05 e or more.", "A Bader charge is not an oxidation state: in a salt it's usually smaller, and in an alloy it also counts how the atoms share the space.", "Our own script averages the atoms' charges, and gives any maximum of the density on a bond between two like atoms of a non-metal or metalloid to those atoms.", "Electrons between the atoms, as in an electride, count as an atom's unless the density has a maximum there."], "values": {"mean_charges_e": {"Ni": -1.71, "Ru": -3.0, "Al": 1.92}, "charges_of_unlike_sites_e": {"Ni1": -1.67, "Ni2": -1.89, "Ni3": -1.55, "Al1": 1.96, "Al2": 1.91}, "mean_basin_volumes_Å3": {"Ni": 17.3, "Ru": 24.4, "Al": 5.6}}, "structure": {"cell": {"a": 4.093, "b": 12.3, "c": 5.73}, "sites": [["Ni", "2a", 0, 0, 0], ["Ni", "4i", 0, 0.3314, 0], ["Ni", "4j", 0, 0.3332, 0.5], ["Ru", "2d", 0, 0, 0.5], ["Al", "4l", 0, 0.5, 0.2438], ["Al", "8n", 0, 0.1683, 0.2472]], "relaxed_in": "r²SCAN", "starting_structure": "a calculated one from the Alexandria database"}, "ground_state": {"method": "r²SCAN", "program": "our DFT code", "energy_above_hull_meV_per_atom": 25, "magnetic_order": "none"}, "run_times": {"this_property": ["Our DFT code, r²SCAN single point with Bader charges (12 atoms, 576 k-points): 78 s on 4 vCPUs (AMD EPYC)."]}}